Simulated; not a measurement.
{"formula": "Ti5Fe4Ir", "space_group": "P4/mmm", "property": "Bader charges", "method": {"name": "r²SCAN, with Bader's analysis of the density", "program": "our DFT code", "known_error": "In our tests on over 100 crystals, our DFT code's and VASP's mean charges of an element differed by 0.01 e in the median, and by about 0.3 e at most, in perchlorates, where our DFT code's match a calculation with all the electrons."}, "notes": ["Sites are numbered by element in the order of the structure's list, and are given only where an element's atoms differ by 0.05 e or more.", "A Bader charge is not an oxidation state: in a salt it's usually smaller, and in an alloy it also counts how the atoms share the space.", "Our own script averages the atoms' charges, and gives any maximum of the density on a bond between two like atoms of a non-metal or metalloid to those atoms.", "Electrons between the atoms, as in an electride, count as an atom's unless the density has a maximum there.", "The values leave out spin–orbit coupling.", "The remaining notes are on the crystal's structure and ground state.", "r²SCAN puts the magnetic metals Cr, Fe and Co too low in energy beside many of their compounds, so one that has been made can seem unstable, most of all where that element is among its competing phases.", "r²SCAN can give a metal moments that are too large, or that the real one lacks, and can choose the wrong order."], "caution": "The crystal's structure or ground state is in some doubt; see the notes after the results.", "values": {"mean_charges_e": {"Ti": 1.28, "Fe": -1.2, "Ir": -1.63}, "charges_of_unlike_sites_e": {"Ti1": 1.21, "Ti2": 1.22, "Ti3": 1.38}, "mean_basin_volumes_Å3": {"Ti": 9.8, "Fe": 16.7, "Ir": 21.1}}, "structure": {"cell": {"a": 3.003, "c": 15.196}, "sites": [["Ti", "1a", 0, 0, 0], ["Ti", "2g", 0, 0, 0.1976], ["Ti", "2g", 0, 0, 0.3917], ["Fe", "2h", 0.5, 0.5, 0.0992], ["Fe", "2h", 0.5, 0.5, 0.2989], ["Ir", "1d", 0.5, 0.5, 0.5]], "relaxed_in": "r²SCAN", "starting_structure": "a calculated one from the Alexandria database"}, "ground_state": {"method": "r²SCAN", "program": "our DFT code", "energy_above_hull_meV_per_atom": 19, "magnetic_order": "ferrimagnetic", "kind_of_order_is_decided_in_this_method": false}, "notes_on_the_results": {"notes": ["The remaining notes are on the crystal's structure and ground state.", "The magnetic order is undecided, since the lowest states are too close to rank with confidence."]}, "run_times": {"this_property": ["Our DFT code, r²SCAN single point with Bader charges (10 atoms, 676 k-points, spin-polarised): 2.8 min on 16 vCPUs (AMD EPYC)."]}}